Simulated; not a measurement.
{"formula": "La3Ir2", "space_group": "R-3", "property": "relaxed structure and formation energy", "method": {"name": "r²SCAN", "program": "our DFT code", "known_error": "On alloys and other crystals with few anions or none in our tests, it missed measured formation enthalpies by 0.05 eV per atom and volumes by 1.5% on average. Its competing phases and elements may have used one too. Put on one zero, their energies agreed within 0.13 meV per atom in nine of ten, but about one magnetic run in fifty ended in another state."}, "notes": ["A learned potential took the relaxation's first steps, and DFT finished it. No distortion of lower symmetry was looked for, except any that an order of spins or orbitals brings, so the crystal may be unstable against one.", "The values with spin–orbit coupling rest on a further run, with no atom moved. All the others leave it out. In our tests on six compounds, our DFT code and VASP differed by 0.01 eV per atom on average in the coupling's effect on the formation energy.", "The hull is built from a list of measured and predicted phases of these elements, in the same method. Most of those were relaxed by a learned potential and then loosely by DFT, which in a few left the potential's cell as it was.", "In our tests the cohesive energies of 22 transition metals missed by 0.4 eV per atom on average, and a compound carries its elements' errors in proportion.", "The states at the Fermi level are averaged over about 0.1 eV.", "A label such as La1 counts that element's sites, in the structure's order.", "The formation energy is relative to double hcp La and fcc Ir.", "Our list of phases has no other structure of this formula, so none was compared."], "structure": {"cell": {"a": 8.914, "c": 17.447}, "sites": [["La", "3a", 0, 0, 0], ["La", "6c", 0, 0, 0.1977], ["La", "18f", 0.0127, 0.2661, 0.5931], ["Ir", "18f", 0.0168, 0.6162, 0.5717]], "relaxed_in": "r²SCAN", "before_relaxation": {"source": "a calculated one from the Materials Project", "space_group": "R-3", "cell": {"a": 8.899, "c": 17.513}, "sites": [["La", "3a", 0, 0, 0], ["La", "6c", 0, 0, 0.1968], ["La", "18f", 0.0118, 0.2661, 0.5932], ["Ir", "18f", 0.0172, 0.6181, 0.5715]]}}, "values": {"formation_energy_eV_per_atom": -0.733, "energy_above_hull_meV_per_atom": 10, "cohesive_energy_eV_per_atom": 5.94, "band_gap_eV": 0.0, "states_at_fermi_level_per_eV_per_atom": 0.8, "unenhanced_sommerfeld_coefficient_mJ_per_K2_per_mol_of_atoms": 1.87, "density_g_per_cm3": 9.97, "volume_Å3_per_atom": 26.68, "magnetic_order": "none", "list_of_orders": [{"order": "parallel spins", "energy_meV_per_magnetic_atom": -5.7}, {"order": "no moments", "energy_meV_per_magnetic_atom": 0}], "formation_energy_with_spin_orbit_eV_per_atom": -0.709, "band_gap_with_spin_orbit_eV": 0.0, "states_at_fermi_level_with_spin_orbit_per_eV_per_atom": 0.82, "dimensions_of_bonding": 3, "is_polar": false, "nearest_neighbours_Å": {"La–Ir": 2.92}, "neighbours": {"La1": "6 Ir at 3.10 Å and 8 La (2 at 3.45 and 6 at 3.52 Å)", "La2": "6 Ir (3 at 2.96 and 3 at 3.18 Å) and 7 La (1 at 3.45, 3 at 3.59 and 3 at 3.92 Å)", "La3": "5 Ir at 2.92 to 3.28 Å and 8 La at 3.52 to 4.01 Å", "Ir": "8 La at 2.92 to 3.28 Å and 1 Ir at 3.16 Å"}, "lowest_mixture_of_other_formulas": [{"formula": "La5Ir3", "space_group": "P4/ncc", "share_of_atoms": 0.533, "formation_energy_eV_per_atom": -0.729, "structure_is_from": "the Materials Project"}, {"formula": "La4Ir3", "space_group": "I-43d", "share_of_atoms": 0.467, "formation_energy_eV_per_atom": -0.76, "structure_is_by_analogy": true}], "energy_above_that_mixture_meV_per_atom": 10}, "notes_on_the_results": {"notes": ["This is the lowest state found from eight collinear starts. The list's distances and energies, per magnetic atom, are from rougher runs with fewer k-points, on the structure relaxed from parallel spins. The differences below zero are too small for those runs to tell, and weren't followed up. The atoms that count as magnetic here are 2/3 of the La."]}, "run_times": {"relaxation_and_ground_state": ["Our DFT code, r²SCAN single point, 3 runs (15 atoms): from 11 s (98 k-points, light settings) to 25 s (3×3×3 k-mesh, spin-polarised) on 4 vCPUs (AMD EPYC), summing to 48 s.", "Our DFT code, r²SCAN single point, 10 runs: from 11 s (15 atoms, 80 k-points, spin-polarised, light settings) to 58 s (30 atoms, 49 k-points, spin-polarised, light settings) on 16 vCPUs (AMD EPYC), summing to 4.4 min.", "Our DFT code, r²SCAN relaxation, 2 runs (15 atoms, 5×5×5 k-mesh, spin-polarised): 26 s (2 steps) and 42 s (6 steps) on 16 vCPUs (AMD EPYC).", "Our DFT code, r²SCAN single point with band energies (15 atoms, 5×5×5 k-mesh, bands at 112 k-points): 23 s on 16 vCPUs (AMD EPYC).", "Our DFT code, r²SCAN single point with density of states (15 atoms, 50 k-points, 400-point k-mesh for the density of states): 16 s on 16 vCPUs (Intel Xeon).", "Our DFT code, r²SCAN+SOC single point with density of states (15 atoms, 50 k-points, 400-point k-mesh for the density of states): 54 s on 16 vCPUs (AMD EPYC).", "Together these used 1.9 vCPU-hours."]}}